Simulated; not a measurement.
{"formula": "SrAl4", "space_group": "I4/mmm", "property": "orbital make-up of the electronic states", "method": {"name": "r²SCAN, with Löwdin's projections of the states", "program": "our DFT code", "known_error": "In our tests on 61 crystals, our DFT code and VASP agreed within 0.05 eV on a centre and 1 point on a share nine times in ten, but another choice of orbitals often changes a share by 10 to 60% of itself, and typically moves a centre by 0.1 eV, or by 0.3 for an early metal's d and 0.7 for a metal's p."}, "notes": ["Our DFT code projects the states on free atoms' orbitals, made orthogonal by Löwdin's method, and our own script averages over energy, so counts and shares are approximate.", "A shell's centre is the mean energy of the middle 80% of its filled states, over all its element's atoms, and its marks are the means around their 10% and 90% points. Its count includes its share of the bonds, so a formally empty shell has one too.", "Energies are from the Fermi level, and states are counted down to −17 eV. A shell may have gaps between its marks, so its centre is a mean and needn't be a level. Weight in a distant band can pull a mark far out, and the centre too.", "Densities of states are of both spins, and are converged to about 5%, except beside narrow peaks and in dips. Those at the Fermi level are averaged over about 0.1 eV, so beside a steep edge they take in its tail.", "The rest of the states lies in shells that aren't named, such as most elements' outer s, or in no orbital, as between the atoms. Most metals' empty p shells aren't projected on, so their neighbours' counts and shares take in part of that weight.", "The empty d shell of Sr is projected on for the shares, and not for the counts.", "The d shell of Sr is wide enough to take in part of the neighbours' states, so its weight at the Fermi level can be too high."], "values": {"filled_shells": {"Al 3p": {"electrons_per_atom": 2.4, "centre_eV": -3.19, "lower_mark_eV": -7.0, "upper_mark_eV": -0.9}}, "states_at_the_fermi_level_per_eV_per_atom": 0.25, "mean_states_per_eV_per_atom_in_ranges_from_the_fermi_level": {"−1.5 to 0 eV": 0.31, "−0.3 to 0 eV": 0.19, "0 to 0.3 eV": 0.24, "0 to 1.5 eV": 0.43}, "shares_at_the_fermi_level_percent": {"Al 3p": 59, "Sr 4d": 16, "the rest": 24}, "states_at_the_fermi_level_per_eV_per_atom_of_its_element": {"Sr 4d": 0.2, "Al 3p": 0.18}}, "structure": {"cell": {"a": 4.455, "c": 11.207}, "sites": [["Sr", "2a", 0, 0, 0], ["Al", "4d", 0, 0.5, 0.25], ["Al", "4e", 0, 0, 0.3833]], "relaxed_in": "r²SCAN", "starting_structure": "a calculated one from the Materials Project"}, "ground_state": {"method": "r²SCAN", "program": "our DFT code", "energy_above_hull_meV_per_atom": 0, "magnetic_order": "none"}, "notes_on_the_results": {"notes": ["Within 1.5 eV of the Fermi level the density of states, per eV and atom and averaged over about 0.1 eV, is highest (0.65) at the upper end of that range. Within 1.5 eV of the Fermi level it is lowest (0.18) at −0.15 eV."]}, "run_times": {"this_property": ["Our DFT code, r²SCAN single point with density of states, 2 runs (5 atoms, 9×9×9 k-mesh, 16×16×16 k-mesh for the density of states): 11 to 19 s each on 4 vCPUs.", "Of these, the runs added for the analysis of the shells used 44 vCPU-seconds.", "Of these, the runs added for the analysis of the Fermi level used 76 vCPU-seconds."]}}